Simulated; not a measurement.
{"title": "an adsorbed ReF taking F from the terrace, and leaving as ReF₂, on Re(0001) with 1 F on the cell's terrace", "sort": "a metal adatom's uptake of a ligand, and its desorption", "process": "chemical etching, by neutral molecules or atoms in a vacuum, with no ions, light or solvent", "equation": "*ReF + *F → ReF₂(g)", "notation": "A star marks an atom or group that is bound to the metal, and (g) one molecule in the gas. The adatom is written with every ligand that touches it, whether or not that also touches the terrace.", "surface": "Re(0001), with one Re adatom as *ReF, and 1 further F on the terrace in each cell (1.0 per nm²). A learned potential relaxed 240 arrangements, and DFT 3 of the lowest that have just those ligands on the adatom, a further F near it and a whole terrace. The lowest that kept those ligands and the terrace in DFT is used, and another form may be lower.", "series": [{"series": "A metal's adatom takes a ligand from the terrace and desorbs (the element that it takes: F; the atoms of that element that it already has: 1; its other ligands, which are O atoms: 0; the atoms of that element on the cell's terrace: 1)", "what_changes": "the metal and its face", "here": "Re on Re(0001)"}, {"series": "A metal's adatom takes a ligand from the terrace and desorbs (the metal and its face: Re on Re(0001); the atoms of that element that it already has: 1; its other ligands, which are O atoms: 0; the atoms of that element on the cell's terrace: 1)", "what_changes": "the element that it takes", "here": "F"}, {"series": "A metal's adatom takes a ligand from the terrace and desorbs (the metal and its face: Re on Re(0001); the element that it takes: F; its other ligands, which are O atoms: 0; the atoms of that element on the cell's terrace: 1)", "what_changes": "the atoms of that element that it already has", "here": 1}, {"series": "A metal's adatom takes a ligand from the terrace and desorbs (the metal and its face: Re on Re(0001); the element that it takes: F; the atoms of that element that it already has: 1; its other ligands, which are O atoms: 0)", "what_changes": "the atoms of that element on the cell's terrace", "here": 1}], "method": {"slab": "The slab was cut from the bulk crystal, with 4 atomic layers. The lowest 2 are held at the bulk's places. For this record DFT relaxed all but the 32 held atoms of the slab's 67 (Re₆₅F₂), in a periodic cell of 11.01 by 11.01 Å at 120° (1.05 nm²) that is 22.5 Å high.", "dft": "Plane-wave PAW DFT, with a cutoff of 570 eV (around which the plane waves fade out), a 3×3 mesh of k-points centred on Γ, Gaussian smearing of 0.2 eV and a dipole correction. Each gas is one molecule in a box, at the same cutoff. Structures were converged on r²SCAN+rVV10's own forces, to 0.03 eV/Å unless a doubt says otherwise, by our optimiser, in which a learned potential only chooses the next point. Each energy is then a single point with a search for lower electronic states, magnetic ones included. The values in rev-vdW-DF2 and RPBE are such single points on r²SCAN+rVV10's structures, and not those methods' own minima or saddles. RPBE has no dispersion term, so can put a state that dispersion binds, as it does a large adsorbed molecule, far too high.", "search": "Paths were searched with the potential PET-MAD (PET-MAD-S 1.6, learned from r²SCAN without spin), with D3(BJ) added. From 2 choices of reacting atoms it relaxed 94 poses with the bonds half made, tried to climb from 1 of them to saddles, and drove the bonds from 10 other starts, and found 3 paths, repeats included. The choices were of these sorts: with F pulled along the terrace; with F pulled off the terrace. 2 of the lowest paths were then tried in DFT. The record gives the lowest, preferring those without side reactions. Each saddle has a negative curvature in DFT, and was followed down on both sides. A lower path, or another reaction altogether, may exist. Beside those counts, a second search from 21 new starts, with another learned potential, offered DFT one further path. A further search with the first potential set a terrace's F down all around the group, and pulled it in from 3 places where it came to rest. That gave no path, or none that looked clearly better, for DFT to follow. The path leaves out a move of over 1 Å on the terrace. So a learned potential tried 261 hops, turns and uptakes, in search of a whole route, with any minima that the terrace's symmetry or an exchange of like atoms relates taken as one. DFT sized 1 route, by a few steps of relaxation at new minima, and across the proposed modes of new saddles.", "zero_point_terms": "They are harmonic, from the vibrations of 9 atoms at and around the reacting bonds, with all the others held.", "warnings": "The optimiser's points go through the program's interface for dynamics, which can warn of a trajectory's energy whenever the search jumps to an unrelated structure. A real change of electronic state at a given structure shows against its single point, and is then listed as a doubt."}, "known_errors": ["This sort of step hasn't been checked against measurements. In a related check of 14 measured bonds of H, O, Cl and I atoms to metals, r²SCAN+rVV10 overbound by a mean 12% (28% in the four with a halogen), where RPBE erred by 5%.", "In 25 such steps whose site and path were searched again, from other seeds and harder, the barrier moved by a mean 0.09 eV (16%). It fell by 0.1 to 0.2 eV in four, and rose by 0.1 to 0.5 eV in six. ", "Energies are electronic ones, extrapolated to no smearing, with no zero-point, thermal or entropy terms and no spin–orbit coupling. They hold for this slab and coverage, and the slab's size wasn't varied for this case.", "The adatom stands for one that a step edge, an ion or earlier etching has supplied, and the cost of making it isn't included. Real metals often etch through a thicker reacted layer, or as dimers and trimers, which weren't calculated."], "doubts": ["The leaving molecule has an open shell, for which semilocal DFT without spin–orbit coupling is less sure. That bears only on the energies to the gas."], "reacting_bonds": {"mechanism_searched": "The adatom binds one more F, which may also stay bound to the terrace. The path ends at the adsorbed ReF₂, if that has a minimum, and the desorption is then given only as an energy.", "bonds_to_form": ["Re65–F67"], "bonds_free_to_break_or_stay": ["Re53–F67", "Re52–F67", "Re56–F67"]}, "outcome": "One saddle was found on the path. The step's largest rise is from the path's end to the products apart. The barrier counts from before a move of 1.3 Å to the path's start, whose own saddle wasn't located. At the path's end the new ligand is clear of the terrace.", "values": [{"quantity": "barrier", "definition": "The energy of the saddle less that of the surface before the step. The path itself starts 0.40 eV above the latter, and no saddle between those two was converged.", "eV": {"r²SCAN+rVV10": 0.72, "rev-vdW-DF2": 0.58, "RPBE": 0.51}, "agreement": "The slab's 2 methods with dispersion span 0.14 eV, or 19% of r²SCAN+rVV10's value.", "zero_point_term_to_add_eV": {"r²SCAN+rVV10": -0.02}}, {"quantity": "reverse barrier", "definition": "The energy of the saddle less that of the path's end.", "eV": {"r²SCAN+rVV10": 0.74, "rev-vdW-DF2": 0.71, "RPBE": 0.73}, "agreement": "The slab's 2 methods with dispersion span 0.03 eV, or 4% of r²SCAN+rVV10's value.", "zero_point_term_to_add_eV": {"r²SCAN+rVV10": -0.03}}, {"quantity": "largest rise", "definition": "Each method's own largest rise from one state to a later one, between the reactants and the products, among the states that it calculated. In r²SCAN+rVV10 it's from the path's end to the products apart.", "eV": {"r²SCAN+rVV10": 5.68, "rev-vdW-DF2": 5.9, "RPBE": 4.66}, "agreement": "The slab's 2 methods with dispersion span 0.22 eV, or 4% of r²SCAN+rVV10's value.", "zero_point_term_to_add_eV": {"r²SCAN+rVV10": -0.04}}, {"quantity": "reaction energy", "definition": "The energy of the products apart less that of the surface before the step. It's negative where the step releases energy. The surface after was relaxed from this path's end, and may not be in its lowest form.", "eV": {"r²SCAN+rVV10": 5.66, "rev-vdW-DF2": 5.77, "RPBE": 4.44}, "agreement": "The slab's 2 methods with dispersion agree on the sign, and span 0.11 eV, or 2% of r²SCAN+rVV10's value. RPBE, without dispersion, has the same sign as r²SCAN+rVV10.", "zero_point_term_to_add_eV": {"r²SCAN+rVV10": -0.03}}, {"quantity": "reaction energy before anything leaves", "definition": "The energy of the path's end less that of the surface before the step. The path's end may not be the adsorbed product's lowest form.", "eV": {"r²SCAN+rVV10": -0.02, "rev-vdW-DF2": -0.13, "RPBE": -0.22}, "agreement": "The slab's 2 methods with dispersion agree on the sign, and span 0.11 eV.", "zero_point_term_to_add_eV": {"r²SCAN+rVV10": 0.01}}, {"quantity": "desorption energy of what leaves", "definition": "The energy of the products apart less that of the path's end. It includes the surface's relaxation afterwards, and no barrier to it was searched for. The path's end may not be the adsorbed product's lowest form.", "eV": {"r²SCAN+rVV10": 5.68, "rev-vdW-DF2": 5.9, "RPBE": 4.66}, "agreement": "The slab's 2 methods with dispersion agree on the sign, and span 0.22 eV, or 4% of r²SCAN+rVV10's value. RPBE, without dispersion, has the same sign as r²SCAN+rVV10.", "zero_point_term_to_add_eV": {"r²SCAN+rVV10": -0.04}}], "rate_constants": {"about": "log₁₀ of rates in s⁻¹ over one saddle at one site, by harmonic transition-state theory. Each takes its method's energies, and r²SCAN+rVV10's quantum vibrations of the atoms that the zero-point terms cover, with those under 50 cm⁻¹ raised to that. The spread is that of the methods with dispersion. It isn't the whole error, since tunnelling, other paths, anharmonic motion and the other atoms' entropy are left out. None is given where a barrier is too low for the theory, or from a molecule that the method binds by under 3kT. They haven't been checked against measurements, and aren't rates of growth or etching.", "tables": [{"of": "From the surface before the step over the saddle. The products lie above this saddle, so the whole step can be far slower.", "rates": [{"celsius": 25, "log10_per_second": {"r²SCAN+rVV10": 0.8, "rev-vdW-DF2": 3.2, "RPBE": 4.4}, "spread_in_decades": 2.4}, {"celsius": 250, "log10_per_second": {"r²SCAN+rVV10": 6.1, "rev-vdW-DF2": 7.4, "RPBE": 8.1}, "spread_in_decades": 1.3}, {"celsius": 600, "log10_per_second": {"r²SCAN+rVV10": 8.8, "rev-vdW-DF2": 9.6, "RPBE": 10.0}, "spread_in_decades": 0.8}]}, {"of": "Backwards from the path's end over the saddle.", "rates": [{"celsius": 25, "log10_per_second": {"r²SCAN+rVV10": 0.8, "rev-vdW-DF2": 1.2, "RPBE": 1.0}, "spread_in_decades": 0.4}, {"celsius": 250, "log10_per_second": {"r²SCAN+rVV10": 6.1, "rev-vdW-DF2": 6.4, "RPBE": 6.2}, "spread_in_decades": 0.3}, {"celsius": 600, "log10_per_second": {"r²SCAN+rVV10": 8.9, "rev-vdW-DF2": 9.1, "RPBE": 9.0}, "spread_in_decades": 0.2}]}]}, "notes": ["A separate search found no form of the adsorbed product that lies more than 0.05 eV below the path's end in r²SCAN+rVV10."], "states": {"about": "All of these are r²SCAN+rVV10's, unless a key names another method. An atom's number is its place in the cell, and a bonded neighbour is any atom within about 1.3 times the sum of the covalent radii, which at a saddle can be a mere contact. Energies count from the surface before the step, with any arriving gas far away. An imaginary wavenumber is from DFT's curvature along a direction that the optimiser's model gave, so its size is a lower limit. Atoms' moments are Hirshfeld's. Where a molecule has no bound empty level, its LUMO is a state of its box. A d band's centre is taken from 10 eV below the Fermi level to 5 eV above. The dipole is the whole cell's, and is positive where its positive end is on top.", "in_order": [{"state": "the surface before the step", "is": "a minimum", "energy_eV": 0.0, "lengths_Å": {"Re65–F67": 4.8, "Re53–F67": 2.21, "Re52–F67": 2.2, "Re56–F67": 2.2}, "bonded_neighbours_Å": {"Re52": "F67 2.20, 9 Re at 2.62 to 2.89", "Re53": "F67 2.21, 9 Re at 2.62 to 2.89", "Re56": "F67 2.20, 9 Re at 2.62 to 2.89", "Re65": "F66 1.88, Re59 2.42, Re58 2.43, Re54 2.44", "F67": "Re56 2.20, Re52 2.20, Re53 2.21"}, "bader_charges_e": {"Re52": 0.11, "Re53": 0.17, "Re56": 0.11, "Re65": 0.45, "F67": -0.7}, "work_function_eV": 5.52, "d_band_centres_from_the_fermi_level_eV": {"Re52": -0.75, "Re53": -0.88, "Re56": -0.75, "Re65": -0.66}, "dipole_e_Å": -0.12}, {"state": "the path's start", "is": "a minimum", "energy_eV": 0.4, "lengths_Å": {"Re65–F67": 3.61, "Re53–F67": 1.91, "Re52–F67": 3.25, "Re56–F67": 3.25}}, {"state": "the saddle", "is": "a saddle", "energy_eV": 0.72, "lengths_Å": {"Re65–F67": 2.24, "Re53–F67": 2.11, "Re52–F67": 3.81, "Re56–F67": 3.82}, "angles_deg": {"Re53–F67–Re65": 85, "Re52–F67–Re65": 124, "Re56–F67–Re65": 124}, "imaginary_wavenumber_per_cm": 85, "bonded_neighbours_Å": {"Re52": "9 Re at 2.61 to 2.78", "Re53": "F67 2.11, 10 Re at 2.75 to 2.95", "Re56": "9 Re at 2.61 to 2.78", "Re65": "F66 1.88, F67 2.24, Re58 2.37, Re54 2.37, Re59 2.68, Re53 2.95", "F67": "Re53 2.11, Re65 2.24"}, "bader_charges_e": {"Re52": -0.06, "Re53": 0.3, "Re56": -0.06, "Re65": 0.69, "F67": -0.7}, "work_function_eV": 5.74, "dipole_e_Å": -0.26}, {"state": "the path's end", "is": "a minimum", "energy_eV": -0.02, "lengths_Å": {"Re65–F67": 1.86, "Re53–F67": 3.4, "Re52–F67": 4.97, "Re56–F67": 4.97}, "bonded_neighbours_Å": {"Re52": "9 Re at 2.62 to 2.77", "Re53": "9 Re at 2.62 to 2.77", "Re56": "9 Re at 2.62 to 2.77", "Re65": "F67 1.86, F66 1.91, Re58 2.38, Re54 2.38, Re59 2.94", "F67": "Re65 1.86"}, "bader_charges_e": {"Re52": -0.07, "Re53": 0.0, "Re56": -0.07, "Re65": 0.89, "F67": -0.63}, "work_function_eV": 5.12, "dipole_e_Å": 0.11, "other_bonds_since_the_reactants": "Re59–F66 formed, and Re59–Re65 parted"}, {"state": "the surface after the step", "is": "a minimum", "bonded_neighbours_Å": {"Re52": "9 Re at 2.63 to 2.75", "Re53": "9 Re at 2.63 to 2.75", "Re56": "9 Re at 2.63 to 2.75"}, "bader_charges_e": {"Re52": -0.08, "Re53": -0.08, "Re56": -0.08}, "work_function_eV": 5.12, "dipole_e_Å": 0.11}, {"state": "the leaving gas", "is": "a molecule of ReF₂", "lengths_Å": {"Re65–F67": 1.91}, "bonded_neighbours_Å": {"Re65": "F66 1.91, F67 1.91", "F67": "Re65 1.91"}, "bader_charges_e": {"Re65": 1.38, "F67": -0.69}, "moments_muB": {"molecule": 5.0, "Re65": 4.61, "F66": 0.19, "F67": 0.19}, "homo_lumo_gap_eV": {"r²SCAN+rVV10": 2.19}}]}, "structures": {"about": "Positions in Å of the reacting groups and the atoms that hold them, with the vacuum along +z. The minima and saddles are r²SCAN+rVV10's. The slab is periodic in its plane, so two bonded atoms may be printed a cell apart.", "the path's start": "Re52 2.76 -1.61 12.59; Re53 4.13 0.82 12.90; Re54 2.70 3.12 12.68; Re56 5.50 -1.61 12.59; Re58 5.55 3.12 12.68; Re59 4.13 5.63 12.71; Re65 4.13 3.97 14.47; F66 4.13 4.00 16.34; F67 4.13 0.38 14.76", "the saddle": "Re52 2.75 -1.58 12.62; Re53 4.13 0.83 12.81; Re54 2.54 3.16 12.61; Re56 5.51 -1.58 12.62; Re58 5.72 3.16 12.61; Re59 4.13 5.48 12.76; Re65 4.13 3.34 14.36; F66 4.13 3.81 16.18; F67 4.12 1.16 14.89", "the path's end": "Re52 2.76 -1.58 12.61; Re53 4.13 0.81 12.60; Re54 2.67 3.17 12.78; Re56 5.50 -1.58 12.61; Re58 5.58 3.17 12.78; Re59 4.13 5.60 12.63; Re65 4.13 3.45 14.63; F66 4.13 5.31 15.04; F67 4.13 1.99 15.79"}, "run_times": ["search for an adatom's site with the learned potential PET-MAD and D3(BJ), 2 runs (67 atoms): 413 to 535 s each on 16 vCPUs (AMD EPYC).", "r²SCAN+rVV10 relaxation, with the learned potential PET-MAD choosing the steps, 7 runs (64 to 67 atoms): 169 to 1,131 s each on 16 vCPUs (AMD EPYC, Intel Xeon, Intel Xeon 6975P-C).", "r²SCAN+rVV10 single point, with a search for lower electronic states, 10 runs (64 to 67 atoms): 485 to 1,215 s each on 16 vCPUs (AMD EPYC, Intel Xeon, Intel Xeon 6975P-C).", "r²SCAN+rVV10 relaxations of a molecule in the DFT code, from several shapes and spins (3 atoms): 1,205 s on 8 vCPUs (AMD EPYC).", "search for the step's paths with the learned potential PET-MAD and D3(BJ) (67 atoms): 645 s on 16 vCPUs (AMD EPYC).", "starts for a second search with the learned potential PET-MAD and D3(BJ) (67 atoms): 358 s on 8 vCPUs (AMD EPYC).", "searches for saddles and their ends with a learned potential, and not DFT, 6 runs (67 atoms): 27 to 71 s each on one shared H100.", "single points on a second search's paths with the learned potential PET-MAD and D3(BJ) (67 atoms): 31 s on 4 vCPUs (AMD EPYC).", "r²SCAN+rVV10 search for saddles and their ends in the DFT code, with the learned potential PET-MAD choosing the steps (67 atoms): 1,453 s on 16 vCPUs (AMD EPYC).", "r²SCAN+rVV10 relaxation of a molecule in the DFT code, with the learned potential PET-MAD choosing the steps, 3 runs (3 atoms): 165 to 548 s each on 8 vCPUs (Intel Xeon).", "r²SCAN+rVV10 single point of a molecule in the DFT code, with a search for lower electronic states, 3 runs (3 atoms): 100 to 147 s each on 8 vCPUs (Intel Xeon).", "rev-vdW-DF2 single point of a molecule in the DFT code, with a search for lower electronic states (3 atoms): 91 s on 8 vCPUs (Intel Xeon).", "RPBE single point of a molecule in the DFT code, with a search for lower electronic states (3 atoms): 58 s on 8 vCPUs (Intel Xeon).", "rev-vdW-DF2 single point, with a search for lower electronic states, 2 runs (67 atoms): 543 to 746 s each on 16 vCPUs (AMD EPYC 9755, Intel Xeon).", "RPBE single point, with a search for lower electronic states, 2 runs (67 atoms): 374 to 516 s each on 16 vCPUs (Intel Xeon).", "rev-vdW-DF2 single points on 3 structures in the DFT code, with a search for lower electronic states (67 atoms): 1,277 s on 16 vCPUs (Intel Xeon).", "RPBE single points on 3 structures in the DFT code, with a search for lower electronic states (67 atoms): 991 s on 16 vCPUs (Intel Xeon).", "r²SCAN+rVV10 force constants by finite differences in the DFT code, 4 runs (64 to 67 atoms): 1,811 to 5,268 s each on 16 vCPUs (AMD EPYC, Intel Xeon).", "r²SCAN+rVV10 force constants by finite differences in the DFT code (3 atoms): 395 s on 8 vCPUs (Intel Xeon).", "search for paths from an adatom's other sides with the learned potential PET-MAD and D3(BJ) (67 atoms): 202 s on 16 vCPUs (AMD EPYC).", "relaxations with a learned potential, and not DFT (67 atoms): 1 s on one shared H100.", "r²SCAN+rVV10 rough relaxation of a proposed saddle across its mode in the DFT code, with the learned potential PET-MAD choosing the steps (67 atoms): 246 s on 16 vCPUs (Intel Xeon)."]}